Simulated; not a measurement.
{"formula": "Tl4CeSe4", "space_group": "C2/m", "property": "orbital make-up of the electronic states", "method": {"name": "r²SCAN+rVV10, with Löwdin's projections of the states", "program": "our DFT code", "known_error": "In our tests on 61 crystals, our DFT code and VASP agreed within 0.05 eV on a centre and 1 point on a share nine times in ten, but another choice of orbitals often changes a share by 10 to 60% of itself, and typically moves a centre by 0.1 eV, or by 0.3 for an early metal's d and 0.7 for a metal's p."}, "notes": ["Our DFT code projects the states on free atoms' orbitals, made orthogonal by Löwdin's method, and our own script averages over energy, so counts and shares are approximate.", "A shell's centre is the mean energy of the middle 80% of its filled states, over all its element's atoms, and its marks are the means around their 10% and 90% points. Its count includes its share of the bonds, so a formally empty shell has one too.", "Energies are from the valence-band top, and states are counted down to −12 eV, or −17 for Tl 6s, Tl 6p, Ce 5d and Se 4p. A shell may have gaps between its marks, so its centre is a mean and needn't be a level. Weight in a distant band can pull a mark far out, and the centre too.", "The shares of the highest filled and the lowest empty state are means over any states that are degenerate with them. Those within 0.3 eV can differ, since a flatter band nearby can outweigh that state.", "The rest of the states lies in shells that aren't named, such as most elements' outer s, or in no orbital, as between the atoms. Most metals' empty p shells aren't projected on, so their neighbours' counts and shares take in part of that weight.", "The d shell of Ce is wide enough to take in part of the neighbours' states, so its weight in the filled states can be too high.", "These states are calculated without spin–orbit coupling, which would split Ce 4f, Se 4p and Tl 6p.", "The remaining notes are on the crystal's structure and ground state.", "r²SCAN leaves the 4f electron of trivalent Ce at the Fermi level, which can make an insulator a metal. A partly filled 4f shell has several states in r²SCAN, and a calculation can end in one that is up to 0.1 eV per atom above the lowest.", "Without spin–orbit coupling, a narrow gap in r²SCAN+rVV10 of a compound of Sb, Te, Hg or Tl can be too wide as well as too narrow.", "With spin–orbit coupling a gap in r²SCAN+rVV10 is usually too narrow, so it needn't be nearer the real one than the gap without."], "caution": "The crystal's structure or ground state is in some doubt; see the notes after the results.", "structure": {"cell": {"a": 14, "b": 4.288, "c": 10.577, "beta": 120.67}, "sites": [["Tl", "4i", 0.1868, 0, 0.7584], ["Tl", "4i", 0.4196, 0, 0.5984], ["Ce", "2a", 0, 0, 0], ["Se", "4i", 0.1731, 0, 0.2971], ["Se", "4i", 0.3913, 0, 0.0599]], "relaxed_in": "r²SCAN+rVV10", "starting_structure": "a calculated one from the Alexandria database"}, "values": {"filled_shells": {"Tl 6s": {"electrons_per_atom": 1.8, "centre_eV": -4.49, "lower_mark_eV": -6.2, "upper_mark_eV": -0.8}, "Tl 6p": {"electrons_per_atom": 1.1, "centre_eV": null, "lower_mark_eV": null, "upper_mark_eV": -1.0}, "Ce 5d": {"electrons_per_atom": 2.1, "centre_eV": null, "lower_mark_eV": null, "upper_mark_eV": -1.1}, "Ce 4f": {"electrons_per_atom": 1.0, "centre_eV": -0.96, "lower_mark_eV": -1.8, "upper_mark_eV": -0.4}, "Se 4p": {"electrons_per_atom": 4.4, "centre_eV": -1.84, "lower_mark_eV": -4.3, "upper_mark_eV": -0.7}}, "shares_within_0.3_eV_of_the_valence_band_top_percent": {"Se 4p": 53, "Tl 6s": 23, "Ce 4f": 12, "Tl 6p": 7, "Ce 5d": 3, "the rest": 2}, "shares_within_0.3_eV_of_the_conduction_band_bottom_percent": {"Ce 4f": 96, "Se 4p": 2, "Tl 6p": 1, "Ce 5d": 1}, "shares_of_the_highest_filled_state_percent": {"Se 4p": 56, "Tl 6s": 24, "Ce 4f": 9, "Tl 6p": 5, "Ce 5d": 3, "the rest": 2}, "shares_of_the_lowest_empty_state_percent": {"Ce 4f": 100}}, "ground_state": {"method": "r²SCAN+rVV10", "program": "our DFT code", "energy_above_hull_meV_per_atom": 0, "magnetic_order": "none"}, "notes_on_the_results": {"notes": ["Part of Tl 6p lies far down, among the s bands, which pull its lower mark down to −11.9 eV, and can pull its centre too, which comes out at −3.56 eV, so neither is given as a value.", "Part of Ce 5d lies far down, among the s bands, which pull its lower mark down to −11.6 eV, and can pull its centre too, which comes out at −3.21 eV, so neither is given as a value.", "The remaining notes are on the crystal's structure and ground state.", "Its Ce comes out tetravalent, with no moment, which is doubtful in a compound without N, O, F or Cl: in our tests Ce was trivalent in all 30 such compounds that had a gap and a measured structure, though most of their formulas ask for that. So the real crystal, if it exists, may have moments on Ce, and then a narrower gap or none, whatever the method's usual error."]}, "run_times": {"this_property": ["Our DFT code, r²SCAN+rVV10 single point with density of states (9 atoms, 8×8×8 k-mesh, 14×14×14 k-mesh for the density of states): 92 s on 16 vCPUs (AMD EPYC)."]}}